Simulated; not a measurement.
{"material": "amorphous Si₁₂Ge₉Te₆₀Se₁₉", "family": "selector and phase-change alloys", "design": {"base": "Te", "second": "Ge", "second_percent": 9, "third": "Se", "third_percent": 19, "fourth": "Si", "fourth_percent": 12}, "nominal_atomic_percent": {"Ge": 9.0, "Se": 19.0, "Si": 12.0, "Te": 60.0}, "method": "One cell of this glass, which learned potentials quenched from the melt and DFT then relaxed. One cell's values scatter about the glass's. The melts were cooled under a load, which was chosen to bring six trial glasses near their measured densities. So fast a quench leaves more disorder than a real glass has, and the composition may really crystallise or unmix. VASP then calculated the cells in r²SCAN+rVV10 at one k-point, without spin. A cell counts as relaxed if no force is over 0.15 eV/Å. A learned potential proposes how the ions follow a strain or a field, and directions in which it slides are pinned. That can leave one cell's modulus a fifth too high. The moduli are Voigt's averages, an upper bound. Neighbours are counted within 0.4 Å of the sum of their covalent radii but not across four-membered rings, and their means are over the atoms. The mean bond length averages each kind of bond's median. The formation energy is from the elements' crystals and molecules, whose runs had their own cutoff and k-meshes, with no correction. The electrons' responses are plain r²SCAN's. The spectrum is of independent electrons on a finer mesh, with the empty bands raised by HSE06's shift. Tauc's line is fitted where α is 100,000 to 400,000 per cm. The index is at 1550 nm, from that spectrum alone. The index leaves out the defects' absorption, below the Tauc gap or under 0.25 eV in r²SCAN. A nearly gapless cell's index can be a fifth from the others'.", "check_against_measurements": {"summary": "Against measurements on chalcogenide films and glasses, this method's mean error, and its root-mean-square error in a change, were: density 3% low and 4% (32 cases, and 1 with no value); Young's modulus 14% low and 20% (32 cases); index 7% high and 11% (18 cases); dielectric constant κ 4% high and 24% (8 cases, and 2 with no value); Tauc gap 22% low and 29% (27 cases). Over amorphous materials of all sorts, they were 1% high and 2% for 50 bond lengths, and 1% high and 13% for 53 coordination numbers. Between like materials the Tauc gap did no better than predicting no change. There were too few cases to judge dielectric constant κ. No formation energy or thermal conductivity was compared.", "properties": {"density": {"bar": "met", "least_change_taken_as_resolved": "10%"}, "Young's modulus": {"bar": "missed, with an error in a change of 20%, against a bar of 13% and 44% for predicting no change", "least_change_taken_as_resolved": "22%"}, "refractive index": {"bar": "missed, with an error in a change of 11%, against a bar of 3.5% and 22% for predicting no change", "least_change_taken_as_resolved": "13%"}, "mean bond length": {"bar": "missed, with an error in a change of 2.7% among films, against a bar of 2% and 22% for predicting no change", "least_change_taken_as_resolved": "4%"}, "mean coordination number": {"bar": "missed, with an error in a change of 13% (15% among films), against a bar of 10% and 69% for predicting no change", "least_change_taken_as_resolved": "17%"}}, "failed": {"Tauc gap, between like materials": "an error in a change of 29%, against a bar of 9% and 24% for predicting no change"}}, "atoms_in_the_cell": {"Ge": 9, "Se": 19, "Si": 12, "Te": 60}, "density_g_per_cm3": 4.764, "youngs_modulus_gpa": 15.822, "mean_coordination": 2.48, "mean_bond_length_angstrom": 2.568, "formation_energy_ev_per_atom": -0.052, "bulk_modulus_gpa": 12.932, "shear_modulus_gpa": 6.104, "failures": [], "structure_from_the_learned_potential": {"cubic_cell_side_angstrom": 15.117, "positions_angstrom": {"Ge": [[1.41, 10.902, 13.737], [6.506, 10.325, 2.294], [8.935, 14.108, 12.943], [6.14, 2.558, 10.597], [2.977, 3.033, 4.192], [1.017, 14.123, 0.844], [10.028, 10.855, 6.013], [6.131, 4.733, 2.609], [0.879, 0.724, 7.862]], "Se": [[7.268, 10.088, 0.058], [3.25, 0.711, 7.508], [13.855, 12.703, 10.479], [3.736, 10.969, 14.153], [3.16, 12.565, 9.406], [4.651, 9.216, 8.452], [10.067, 13.078, 11.049], [0.717, 10.262, 0.802], [2.827, 13.147, 2.048], [9.666, 9.071, 12.867], [12.46, 15.043, 13.164], [12.294, 9.47, 10.334], [12.619, 11.161, 13.715], [10.652, 12.808, 7.251], [9.214, 0.134, 4.677], [6.158, 9.236, 11.908], [12.693, 15.046, 4.884], [8.293, 8.074, 9.361], [9.682, 13.147, 15.025]], "Si": [[4.794, 11.495, 8.207], [6.562, 9.514, 9.685], [13.45, 13.242, 14.203], [11.069, 1.251, 3.903], [11.487, 8.021, 11.938], [2.858, 11.022, 1.175], [2.8, 13.587, 7.361], [10.859, 13.706, 5.161], [13.575, 10.777, 11.648], [7.534, 12.369, 0.139], [8.074, 8.002, 11.655], [12.11, 14.1, 11.068]], "Te": [[0.361, 13.534, 6.754], [12.605, 0.632, 9.231], [1.396, 7.558, 8.413], [11.034, 7.262, 4.935], [0.185, 5.683, 4.065], [6.643, 2.321, 13.181], [6.662, 12.892, 2.467], [12.164, 3.718, 1.365], [5.488, 1.04, 1.739], [0.669, 1.858, 3.952], [3.107, 0.285, 11.542], [7.664, 5.621, 12.432], [13.658, 13.574, 1.549], [2.645, 4.568, 6.338], [14.982, 2.805, 6.694], [10.099, 5.209, 13.668], [3.567, 4.603, 2.208], [1.404, 8.151, 4.231], [0.73, 9.659, 11.617], [14.526, 9.649, 5.351], [6.178, 0.037, 10.001], [2.776, 2.278, 13.39], [7.662, 3.989, 8.986], [11.188, 5.856, 10.759], [7.534, 10.16, 6.039], [4.452, 6.225, 10.919], [11.168, 4.209, 7.322], [7.683, 2.782, 1.832], [0.656, 4.891, 14.63], [6.479, 13.296, 13.156], [10.875, 1.207, 1.402], [7.133, 11.891, 9.085], [13.844, 5.285, 12.482], [7.575, 0.014, 7.632], [9.586, 5.395, 1.428], [9.28, 1.611, 12.923], [10.252, 2.456, 9.225], [4.081, 9.432, 2.629], [0.438, 0.849, 10.443], [14.977, 4.05, 9.492], [11.473, 8.934, 7.031], [0.76, 13.454, 13.362], [6.935, 6.726, 1.175], [7.805, 8.62, 3.732], [0.659, 10.142, 7.822], [14.057, 6.294, 8.175], [4.747, 1.044, 4.371], [6.719, 5.288, 5.149], [2.199, 7.151, 14.556], [13.12, 7.665, 13.83], [12.357, 8.583, 2.893], [11.51, 3.67, 4.459], [6.731, 2.475, 6.683], [3.738, 3.625, 10.412], [4.393, 6.625, 5.6], [13.891, 6.486, 1.793], [1.283, 1.566, 0.666], [4.353, 12.295, 5.878], [10.78, 11.679, 3.654], [4.641, 6.202, 13.738]]}}, "structure_relaxed_by_dft": {"cubic_cell_side_angstrom": 15.236, "positions_angstrom": {"Ge": [[1.417, 10.895, 13.922], [6.661, 10.484, 2.309], [9.011, 14.176, 12.972], [6.096, 2.429, 10.675], [3.054, 3.102, 4.214], [1.192, 14.278, 0.65], [9.969, 11.179, 6.039], [6.22, 4.805, 2.376], [0.851, 0.794, 7.921]], "Se": [[7.367, 10.242, 0.047], [3.224, 0.673, 7.638], [13.934, 12.683, 10.524], [3.775, 10.886, 14.226], [3.136, 12.593, 9.502], [4.644, 9.234, 8.621], [10.172, 13.046, 11.144], [0.839, 10.344, 0.933], [3.037, 13.323, 1.821], [9.749, 8.969, 13.023], [12.594, 15.081, 13.198], [12.389, 9.452, 10.532], [12.819, 11.237, 13.88], [10.591, 13.194, 7.211], [9.301, 0.433, 4.54], [6.291, 9.25, 11.996], [12.746, 0.041, 4.808], [8.402, 8.144, 9.413], [9.737, 13.309, 15.105]], "Si": [[4.75, 11.51, 8.29], [6.617, 9.529, 9.761], [13.666, 13.335, 14.232], [11.221, 1.428, 3.75], [11.635, 7.997, 12.146], [3.003, 11.1, 1.161], [2.734, 13.667, 7.487], [10.841, 14.042, 5.1], [13.693, 10.798, 11.792], [7.597, 12.517, 0.081], [8.187, 7.988, 11.699], [12.195, 14.094, 11.132]], "Te": [[0.29, 13.689, 6.901], [12.62, 0.552, 9.32], [0.76, 7.271, 9.029], [11.087, 7.389, 5.38], [0.422, 5.835, 4.3], [6.679, 2.27, 13.254], [6.71, 13.067, 2.409], [12.401, 3.923, 1.369], [5.476, 1.111, 1.717], [0.663, 2.049, 4.073], [3.05, 0.474, 11.587], [7.829, 5.55, 12.383], [13.982, 13.723, 1.443], [2.868, 4.686, 6.366], [15.161, 2.922, 6.723], [10.164, 5.019, 13.741], [3.623, 4.611, 2.156], [1.598, 8.323, 4.452], [0.665, 9.53, 11.897], [14.708, 9.585, 5.714], [6.143, 15.164, 9.982], [2.89, 2.546, 13.407], [7.629, 3.894, 9.077], [11.43, 5.835, 10.871], [7.552, 10.178, 6.052], [4.471, 6.208, 10.847], [11.132, 4.103, 7.29], [7.728, 2.753, 1.737], [0.708, 5.05, 15.031], [6.55, 13.386, 13.18], [11.129, 1.368, 1.251], [7.144, 11.891, 9.046], [14.158, 5.375, 12.906], [7.622, 0.03, 7.63], [9.648, 5.635, 1.272], [9.3, 1.549, 12.823], [10.259, 2.438, 9.304], [4.248, 9.565, 2.698], [0.308, 0.912, 10.523], [14.856, 3.88, 9.769], [11.586, 9.436, 7.126], [0.866, 13.444, 13.353], [7.084, 6.763, 0.86], [8.169, 8.899, 3.69], [0.609, 9.925, 8.209], [13.463, 6.138, 8.623], [4.741, 1.054, 4.373], [6.884, 5.271, 4.879], [2.378, 7.224, 14.672], [13.078, 7.664, 14.171], [12.28, 8.588, 3.194], [11.804, 3.855, 4.258], [6.681, 2.463, 6.789], [3.683, 3.547, 10.514], [4.63, 6.698, 5.497], [14.0, 6.647, 2.172], [1.241, 1.594, 0.424], [4.248, 12.346, 5.977], [10.632, 11.967, 3.659], [4.666, 6.165, 13.65]]}}, "run_times": ["melt and quench on a learned NEP in LAMMPS, and an anneal on PET-MAD-S 1.6, 6 runs (100 atoms): 1,067 to 1,116 s each on 4 vCPUs (AMD EPYC).", "r²SCAN+rVV10 relaxation in VASP, 6 runs (100 atoms): 780 to 1,522 s each on 16 vCPUs (AMD EPYC).", "r²SCAN response to a field in VASP, 3 runs (100 atoms): 6,301 to 13,716 s each on 16 vCPUs (AMD EPYC).", "r²SCAN+rVV10 force constants in VASP, 2 runs (100 atoms): 661 to 1,062 s each on 16 vCPUs (AMD EPYC).", "r²SCAN+rVV10 elastic constants in VASP, 6 runs (100 atoms): 1,237 to 1,712 s each on 16 vCPUs (AMD EPYC).", "HSE06 levels in VASP, 4 runs (100 atoms): 228 to 284 s each on 16 vCPUs (AMD EPYC).", "r²SCAN optical spectrum in VASP, 4 runs (100 atoms): 648 to 1,608 s each on 16 vCPUs (AMD EPYC, Intel Xeon).", "r²SCAN response to a field in VASP, with no result: 74 s on 16 vCPUs (Intel Xeon)."]}